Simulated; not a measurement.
{"formula": "TiOF2", "space_group": "C222_1", "property": "refractive index and optical absorption", "method": {"name": "r²SCAN+rVV10 by independent particles, moved to HSE06's gap, without excitons, local fields, phonons or spin–orbit coupling", "program": "dft", "known_error": "In our tests on 54 crystals with direct gaps over 1.2 eV, it missed the refractive index measured below the gap by 3% on average, while Abbe numbers were about a quarter too high, and absorption near the edge was often only half the measured."}, "notes": ["The onsets share the error of HSE06's gap. In our tests on 35 oxides of early transition metals to which it gave over 4 eV, HSE06's gap was always wider than the measured one, mostly an edge of absorption, by 1.0 eV on average.", "Coordinates of k are in the reciprocal axes of the conventional cell.", "The remaining notes are on the crystal's structure and ground state.", "In a wide-gap oxide of Ti, V, Nb, Ta, Mo or W, the gap in r²SCAN+rVV10 is typically 0 to 15% below the measured edge of absorption, by our tests."], "caution": "The crystal's structure or ground state is in some doubt; see the notes after the results.", "structure": {"cell": {"a": 4.913, "b": 8.72, "c": 9.029}, "sites": [["Ti", "8c", 0.2228, 0.1548, 0.3774], ["O", "4a", 0.6933, 0, 0], ["O", "4b", 0, 0.6515, 0.25], ["F", "4b", 0, 0.0202, 0.25], ["F", "4b", 0, 0.2958, 0.25], ["F", "8c", 0.1315, 0.1848, 0.9941]], "relaxed_in": "r²SCAN+rVV10", "starting_structure": "a calculated one from the Materials Project"}, "values": {"refractive_index_at_long_wavelengths": 1.89, "electronic_permittivity": 3.59, "refractive_index_at_589_nm": 1.95, "refractive_index_at_589_nm_by_polarisation": {"along a": 1.9, "along b": 1.9, "along c": 2.04}, "birefringence_at_long_wavelengths": 0.123, "birefringence_at_589_nm": 0.142, "abbe_number": 23, "onset_of_direct_absorption_at_1_per_μm_eV": 5.07, "onset_above_band_gap_eV": 0.03, "onset_of_direct_absorption_at_10_per_μm_eV": 5.09, "direct_absorption_at_589_nm_per_μm": 0, "efficiency_of_an_ideal_solar_cell_0.5_μm_thick_by_direct_absorption_percent": 0.0}, "ground_state": {"method": "r²SCAN+rVV10", "program": "dft", "energy_above_hull_meV_per_atom": 16, "magnetic_order": "none"}, "notes_on_the_results": {"notes": ["Every transition is moved up by 1.22 eV, which makes the least direct gap 5.07 eV, as in HSE06. The band gap in HSE06 is 5.04 eV, and without phonons nothing is absorbed between the two.", "The transition across r²SCAN+rVV10's least direct gap, at the zone-boundary point k = (0.5, 0.5, 0), is weak: its Kane energy 2|p|²/m is 0.46 eV, as a mean over polarisations (0.00 along a, 0.00 along b and 1.4 along c). No transition at that point up to 3.0 eV higher has a mean Kane energy of 1 eV. But absorption is strong just above that gap, so the transition across the least direct gap doesn't describe the edge.", "Up to 12 eV, the mean ε₂, smoothed by 0.1 eV, has peaks of 8.0 at 5.4 eV, 3.5 at 6.3 eV and 4.7 at 9.4 eV.", "The remaining notes are on the crystal's structure and ground state.", "The crystal's relaxation began in space group P2_1 with 16 atoms in the primitive cell, and ended within 0.03 Å of the higher symmetry of space group C222_1.", "The crystal's strongest bonds, judged by their lengths, formed layers before its relaxation, and now form a three-dimensional network.", "The crystal lies 16 meV per atom above another structure of this formula, one from our own calculations in space group P3_121."]}, "run_times": {"this_property": ["HSE06 single point with band energies (16 atoms, 28 k-points, bands at 9 k-points): 22 s on 16 vCPUs (AMD EPYC).", "r²SCAN+rVV10 single point with independent-particle optics (16 atoms, 108 k-points, 129 bands, k·p interpolation between the k-points): 88 s on 4 vCPUs (AMD EPYC).", "r²SCAN+rVV10 single point with independent-particle optics (16 atoms, 108 k-points, 1 k-point for the optics, 47 empty bands): 62 s on 4 vCPUs (AMD EPYC).", "Together these used 16 vCPU-minutes."]}}